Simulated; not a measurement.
{"material": "P-3m1 Sc₂C(0001) on Fd-3m YRh₂(111)", "family": "joints between two conductors", "design": {"substrate": "YRh2", "film": "Sc2C", "fit": 1}, "method": "One abrupt interface between two stoichiometric slabs in vacuum, at 0 K, with the film strained to the substrate. Indices are on the axes of each space group's standard setting. Each crystal was relaxed beforehand in r²SCAN+rVV10 in VASP. The learned potential PET-MAD ranked its faces and endings, and with D3 chose the arrangement, and but for magnetic metals and some other magnets set the film's thinning and inner displacements and each slab's far face, which DFT holds as they are. r²SCAN+rVV10 in our DFT code (PAW, 480 eV, dipole correction) relaxed up to 6 Å on each side of the interface, and the same atoms of each slab alone, for up to three pairs of endings. The values are those of the pair with the highest work of separation less the cost of its two cuts, which is the potential's less what the bare slabs gain in DFT.", "check_against_measurements": {"summary": "The works were compared with published values for 30 pairs. The 6 pairs of solid elements, whose values rest on estimated surface energies, were 0.27 J/m² off (root mean square), but the 24 of a metal on a carbide, nitride or boride, mostly measured as liquid drops and then raised by 28% (the median by which the solid metals' calculated surface energies exceed their liquids' measured surface tensions), were 1.3 J/m² too high on average, and their differences hardly beat predicting none (1.15 against 1.26 J/m²). The work functions of 41 faces, nearly all of elements, were 0.31 eV off, and 0.11 eV too low on average. Works between other compounds, and the distance, are unchecked. About a fifth of the library was added after this comparison: most of its magnets, ordered alloys and semimetals, every crystal of over 24 atoms, and those with Pr, Nd or a noble gas.", "properties": {"work of separation": {"bar": "missed, with an error in a change of 1.18 J/m², against a bar of 0.45 and 1.44 for predicting no change", "least_change_taken_as_resolved": "1.45 J/m²"}, "contact potential": {"bar": "missed, with an error in a change of 0.41 eV, against a bar of 0.30 and 0.82 for predicting no change", "least_change_taken_as_resolved": "0.45 eV"}}}, "warnings": ["Nothing tests how far the two crystals would react in time, or whether this interface could be grown. Other faces, endings or oxygen contents can give very different values."], "substrate": {"formula": "YRh2", "space_group": "Fd-3m", "lattice_lengths_A": [7.482, 7.482, 7.482], "face": "(111)", "cells_in_the_ending": 1, "outer_planes_before_relaxing": "Rh, Y at 0.5 Å, Rh₃ at 2.2 Å", "on_the_relaxed_bare_face": "each element's outermost atom lies at a depth of 0.0 Å for Rh and 0.4 Å for Y", "bare_work_function_eV": 3.37}, "film": {"formula": "Sc2C", "space_group": "P-3m1", "lattice_lengths_A": [3.322, 3.322, 5.645], "face": "(0001)", "cells_in_the_ending": 1, "outer_planes_before_relaxing": "Sc, C at 1.2 Å, Sc at 2.5 Å", "on_the_relaxed_bare_face": "each element's outermost atom lies at a depth of 0.0 Å for Sc and 1.0 Å for C", "note": "The lattice lengths are the unstrained crystal's, and the bare levels the strained film's.", "bare_work_function_eV": 3.97}, "fit": "7 cells of Sc₂C(0001) on 3 of YRh₂(111), with [5-4-10] along [1-21], in 72.7 Å² and 117 atoms; the film is strained by +4.2% and +4.2% in the plane and −1.3% along its normal", "values": {"work_of_separation_J_per_m2": 2.41, "shortest_distance_across_A": 2.48, "contact_potential_eV": 0.59}, "standard_errors": {}, "definitions": {"work_of_separation_J_per_m2": "The energy to part the interface into two relaxed slabs, with the film still strained.", "shortest_distance_across_A": "The shortest distance between an atom of the substrate and one of the film.", "contact_potential_eV": "The film's work function less the substrate's, on the bare faces that join."}, "search": ["the learned potential PET-MAD, with D3's dispersion, relaxed 48 placings of 3 pairs of endings, and has a work of separation of 2.68 J/m² for this one", "YRh₂ ends, before relaxing and in one cell of its face, in Rh, Y at 0.5 Å, Rh₃ at 2.2 Å", "Sc₂C ends, before relaxing and in one cell of its face, in Sc, C at 1.2 Å, Sc at 2.5 Å"], "other_endings": ["in the same DFT with YRh₂ ending in Y, Rh at 0.5 Å, Y at 1.1 Å, Rh₃ at 2.7 Å, which ranks 0.16 J/m² behind: contact potential +0.32 eV and work of separation 2.33 J/m², with a bare work function of 3.65 eV for YRh₂ and Sc–Rh nearest across (its joined cell's furthest atom, of Y, moved 0.36 Å)", "in the same DFT with YRh₂ ending in Y, Rh₃ at 1.6 Å, which ranks 0.90 J/m² behind: contact potential +1.52 eV and work of separation 1.50 J/m², with a bare work function of 2.44 eV for YRh₂ and Sc–Y nearest across (its joined cell's furthest atom, of Rh, moved 0.83 Å)"], "bonding": "shortest distance across 2.48 Å (Sc–Rh, the film's atom first); contacts within 1.17 times their covalent radii and 0.7 Å of both atoms' shortest: Sc–Rh 8.3 per nm² at 2.48–2.95 Å, Sc–Y 4.1 per nm² at 3.21–3.23 Å", "structure": {"cell_A": [[0.0, 9.163, 0.0], [-7.936, -4.582, 0.0], [0.0, 0.0, 40.96]], "symbols": "Y Rh Rh Rh Y Rh Y Rh Rh Rh Y Rh Y Rh Rh Rh Y Rh Y Rh Rh Rh Y Rh Y Rh Rh Rh Y Rh Y Rh Rh Rh Y Rh Y Rh Rh Rh Y Rh Y Rh Rh Rh Y Rh Y Rh Rh Rh Y Rh Sc C Sc Sc C Sc Sc C Sc Sc C Sc Sc C Sc Sc C Sc Sc C Sc Sc C Sc Sc C Sc Sc C Sc Sc C Sc Sc C Sc Sc C Sc Sc C Sc Sc C Sc Sc C Sc Sc C Sc Sc C Sc Sc C Sc Sc C Sc Sc C Sc", "substrate_atoms": 54, "positions_from_the_learned_potential_A": [[-5.27, 3.05, 6.7], [-1.29, 0.75, 8.09], [-3.98, 0.74, 8.08], [-2.64, 3.08, 8.09], [-5.29, 3.06, 9.82], [-2.65, 1.53, 10.16], [-5.29, 0.0, 10.77], [-3.97, 2.29, 12.39], [-6.61, 2.29, 12.39], [-2.65, 0.0, 12.39], [-5.3, -0.0, 14.05], [-5.29, 3.06, 14.55], [-2.65, 1.52, 15.03], [-6.62, 3.8, 16.71], [-3.98, 3.84, 16.72], [-5.27, 1.53, 16.7], [-2.61, 1.66, 18.21], [-0.09, 8.92, 18.93], [-7.92, -1.53, 6.7], [-3.94, 5.33, 8.09], [-6.63, 5.33, 8.08], [-5.28, -1.5, 8.09], [-7.93, -1.53, 9.82], [-5.29, -3.05, 10.16], [-0.0, 0.0, 10.77], [-6.61, -2.29, 12.39], [-1.32, 2.29, 12.39], [-5.29, 4.58, 12.39], [-7.93, -4.58, 14.05], [-7.93, -1.53, 14.58], [-5.29, 6.11, 15.04], [-1.33, 3.82, 16.72], [-6.6, -0.77, 16.73], [-0.0, 1.52, 16.73], [-5.44, -3.1, 18.22], [-2.76, 4.78, 18.93], [-2.63, 7.64, 6.7], [-6.58, 0.75, 8.09], [-1.34, 5.33, 8.08], [-7.93, 3.08, 8.09], [-2.64, -1.53, 9.82], [-0.0, 6.11, 10.16], [-2.65, 4.58, 10.77], [-1.32, 6.87, 12.39], [-3.97, 6.87, 12.39], [0.0, 4.58, 12.39], [-2.65, 4.58, 14.05], [-2.65, 7.63, 14.53], [-0.01, 6.11, 15.04], [-3.97, -0.77, 16.68], [-1.33, -0.75, 16.67], [-2.64, 6.11, 16.68], [-7.83, 1.42, 18.21], [-5.06, 0.05, 18.93], [-4.98, 1.05, 34.26], [-6.87, 1.7, 33.17], [-6.5, -0.26, 31.92], [-4.98, 1.05, 28.92], [-6.87, 1.71, 27.72], [-6.5, -0.25, 26.52], [-4.99, 1.1, 23.37], [-6.86, 1.74, 22.13], [-6.39, -0.29, 21.0], [-1.58, 1.7, 34.26], [-3.47, 2.36, 33.17], [-3.09, 0.39, 31.92], [-1.58, 1.71, 28.92], [-3.47, 2.36, 27.72], [-3.09, 0.4, 26.52], [-1.59, 1.74, 23.34], [-3.49, 2.34, 22.14], [-3.17, 0.3, 21.07], [-2.71, 7.59, 34.26], [-4.6, -0.92, 33.17], [-4.23, 6.28, 31.92], [-2.72, -1.56, 28.92], [-4.61, -0.91, 27.72], [-4.23, 6.29, 26.52], [-2.69, 7.6, 23.5], [-4.57, -0.92, 22.36], [-4.06, 6.25, 21.1], [-6.11, -2.23, 34.26], [-0.07, 3.01, 33.17], [-7.63, -3.54, 31.92], [-6.12, -2.22, 28.92], [-0.07, 3.02, 27.72], [-7.63, -3.53, 26.52], [-6.11, -2.27, 23.35], [-0.05, 3.02, 22.18], [-7.67, -3.6, 21.01], [-7.25, 3.66, 34.26], [-1.2, -0.26, 33.17], [-0.83, 6.94, 31.92], [-7.25, 3.67, 28.92], [-1.21, -0.26, 27.72], [-0.83, 6.94, 26.52], [-7.16, 3.65, 23.37], [-1.2, -0.27, 22.36], [-0.85, 7.07, 21.07], [-0.45, 4.97, 34.26], [-2.34, 5.63, 33.17], [-1.96, 3.66, 31.92], [-0.45, 4.98, 28.92], [-2.34, 5.63, 27.72], [-1.96, 3.67, 26.52], [-0.38, 4.98, 23.35], [-2.32, 5.65, 22.38], [-1.95, 3.76, 21.02], [-3.85, 4.32, 34.26], [-5.74, 4.98, 33.17], [-5.36, 3.01, 31.92], [-3.85, 4.33, 28.92], [-5.74, 4.98, 27.72], [-5.36, 3.02, 26.52], [-3.87, 4.26, 23.37], [-5.68, 4.95, 22.14], [-5.34, 3.0, 20.8]], "relaxed_positions_A": [[-5.27, 3.05, 6.7], [-1.29, 0.75, 8.09], [-3.98, 0.74, 8.08], [-2.64, 3.08, 8.09], [-5.29, 3.06, 9.82], [-2.65, 1.53, 10.16], [-5.29, 0.0, 10.77], [-3.97, 2.29, 12.39], [-6.61, 2.29, 12.39], [-2.65, 0.0, 12.39], [-5.29, -0.0, 14.02], [-5.29, 3.05, 14.55], [-2.65, 1.53, 15.04], [-6.63, 3.79, 16.69], [-3.99, 3.86, 16.69], [-5.27, 1.53, 16.68], [-2.63, 1.69, 18.21], [-0.15, 8.93, 18.9], [-7.92, -1.53, 6.7], [-3.94, 5.33, 8.09], [-6.63, 5.33, 8.08], [-5.28, -1.5, 8.09], [-7.93, -1.53, 9.82], [-5.29, -3.05, 10.16], [-0.0, 0.0, 10.77], [-6.61, -2.29, 12.39], [-1.32, 2.29, 12.39], [-5.29, 4.58, 12.39], [-7.94, -4.58, 14.02], [-7.94, -1.53, 14.55], [-5.29, 6.11, 15.04], [-1.33, 3.83, 16.68], [-6.6, -0.76, 16.68], [-0.02, 1.51, 16.68], [-5.47, -3.1, 18.21], [-2.79, 4.8, 18.91], [-2.63, 7.64, 6.7], [-6.58, 0.75, 8.09], [-1.34, 5.33, 8.08], [-7.93, 3.08, 8.09], [-2.64, -1.53, 9.82], [-0.0, 6.11, 10.16], [-2.65, 4.58, 10.77], [-1.32, 6.87, 12.39], [-3.97, 6.87, 12.39], [0.0, 4.58, 12.39], [-2.65, 4.58, 14.02], [-2.65, 7.64, 14.52], [-0.0, 6.11, 15.04], [-3.98, -0.78, 16.64], [-1.34, -0.75, 16.64], [-2.64, 6.12, 16.65], [-7.84, 1.43, 18.21], [-5.06, 0.05, 18.91], [-4.98, 1.06, 34.37], [-6.87, 1.72, 33.28], [-6.5, -0.25, 32.03], [-4.98, 1.07, 29.03], [-6.87, 1.72, 27.83], [-6.5, -0.24, 26.63], [-4.99, 1.1, 23.4], [-6.85, 1.74, 22.17], [-6.38, -0.27, 21.02], [-1.58, 1.72, 34.37], [-3.47, 2.37, 33.28], [-3.09, 0.41, 32.03], [-1.58, 1.72, 29.03], [-3.47, 2.38, 27.83], [-3.1, 0.42, 26.63], [-1.58, 1.74, 23.38], [-3.48, 2.35, 22.16], [-3.18, 0.31, 21.08], [-2.71, 7.61, 34.37], [-4.6, -0.9, 33.28], [-4.23, 6.3, 32.03], [-2.72, -1.55, 29.03], [-4.61, -0.89, 27.83], [-4.23, 6.31, 26.63], [-2.69, 7.6, 23.53], [-4.56, -0.92, 22.36], [-4.07, 6.24, 21.1], [-6.11, -2.21, 34.37], [-0.07, 3.03, 33.28], [-7.63, -3.52, 32.03], [-6.12, -2.2, 29.03], [-0.07, 3.03, 27.83], [-7.63, -3.51, 26.63], [-6.1, -2.25, 23.38], [-0.05, 3.02, 22.16], [-7.67, -3.6, 21.02], [-7.25, 3.68, 34.37], [-1.2, -0.24, 33.28], [-0.83, 6.95, 32.03], [-7.25, 3.69, 29.03], [-1.21, -0.24, 27.83], [-0.83, 6.96, 26.63], [-7.18, 3.67, 23.42], [-1.2, -0.28, 22.37], [-0.84, 7.08, 21.09], [-0.45, 4.99, 34.37], [-2.34, 5.65, 33.28], [-1.96, 3.68, 32.03], [-0.45, 5.0, 29.03], [-2.34, 5.65, 27.83], [-1.96, 3.69, 26.63], [-0.39, 4.99, 23.39], [-2.33, 5.66, 22.38], [-1.97, 3.77, 21.02], [-3.85, 4.34, 34.37], [-5.74, 4.99, 33.28], [-5.36, 3.03, 32.03], [-3.85, 4.34, 29.03], [-5.74, 5.0, 27.83], [-5.36, 3.03, 26.63], [-3.85, 4.28, 23.42], [-5.69, 4.96, 22.18], [-5.35, 3.01, 20.82]], "largest_force_eV_per_A": 0.031}, "run_times": ["structure search with the learned potential PET-MAD and D3 (117 atoms): 121 s on 16 vCPUs (Intel Xeon).", "r²SCAN+rVV10 relaxation of a slab in our DFT code, 4 runs (54 to 117 atoms): 277 to 1,428 s each on 16 vCPUs (AMD EPYC, Intel Xeon).", "r²SCAN+rVV10 single point of a slab in our DFT code, 5 runs (54 to 117 atoms): 193 to 2,641 s each on 16 vCPUs (Intel Xeon).", "r²SCAN+rVV10 relaxation of a slab in our DFT code, 2 runs (54 to 117 atoms): 118 to 537 s each on 16 vCPUs (Intel Xeon).", "r²SCAN+rVV10 single point of a slab in our DFT code, 2 runs (54 to 117 atoms): 55 to 703 s each on 16 vCPUs (Intel Xeon).", "r²SCAN+rVV10 relaxation of a slab in our DFT code (54 atoms): 213 s on 16 vCPUs (Intel Xeon)."]}